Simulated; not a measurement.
{"material": "amorphous SiO₂/largely crystalline HfO₂ with an oxide layer of 75% Zr and 25% Ga", "family": "dipole layers between amorphous silica and largely crystalline hafnia", "design": {"dopant": "Ga", "codopant": "Zr", "share": 75}, "added_cations_1e14_per_cm2": {"Ga": 1.81, "Zr": 5.44}, "method": "Learned potentials made this structure. NEP89 quenched the two films, and PET-MAD relaxed them, and then, with every mass set to 25 u, melted the middle of the stack at 5000 K, held it at 3200 K for 4.5 ps, cooled it to 1400 K in 9 ps and then to 100 K, and relaxed it. r²SCAN at 500 eV (PAW, Γ point, dipole correction) then relaxed it for up to 12 steps, towards 0.12 eV/Å. Atoms tagged 0 stayed where the potentials put them, and those tagged 2 moved as one body. The undoped stacks' and crystalline oxides' values were calculated beforehand in the DFT code, with the same PAW files. A threshold shift is the vacuum step of a blank, which is the same stack with a layer of HfO₂, less this stack's.", "check_against_measurements": "This method missed its check: for six elements, differences between mean shifts were 0.32 V off, where 0.25 was allowed and predicting no change gives 0.44. That supports a large change's direction, and not its size. The other quantities are unchecked. No measured shift was compared for Ga. No measured shift was compared for Zr.", "limits": "There is no silicon channel, gate metal or fixed charge, and the layer was put at the interface by hand. The potentials have no explicit long-range electrostatics. PET-MAD's energies favour large dipoles more than r²SCAN's do, so it probably exaggerates differences between layers. The slab's free faces can set its gap. The melt's height is fixed by an assumed volume for each oxide, which the added thickness mostly repeats.", "note": "This is one small glass. Its step scatters from glass to glass by 0.6 to 1.2 V, depending on the layer, so only the mean of many is a prediction. A state's shares are as the DFT code divides it among the atoms, and another division would give other shares.", "zero_of_the_shifts": "The blank only adds HfO₂ to HfO₂, which should shift nothing, yet its vacuum step lies 0.26 ± 0.05 V from that of the stack with no layer, for an unknown cause. So the zero of these shifts is unsure by about that much, and those from the blank were mostly more negative than the measured ones. This layer's mean shift is negative from the blank and positive from the stack with no layer, so the calculation doesn't show which way it moves a threshold.", "threshold_shift_of_all_cells_V": {"mean": -0.152, "standard_error": 0.068, "cells": 128, "mean_from_the_stack_with_no_layer": 0.113}, "r2SCAN": {"vacuum_step_hafnia_less_silica_eV": -2.399, "slab_gap_eV": 3.846, "highest_filled_state_shares": {"O": 0.95, "Si": 0.01, "Hf": 0.01, "Ga": 0.0, "Zr": 0.03}, "lowest_empty_state_shares": {"O": 0.4, "Si": 0.0, "Hf": 0.52, "Ga": 0.04, "Zr": 0.04}, "threshold_shift_V": 1.03, "largest_force_left_eV_per_angstrom": 0.168, "dopants": {"Ga": {"effective_coordination_number": 4.48, "oxygen_bond_angstrom": 1.927, "share_of_its_oxygens_on_Si": 0.11, "share_of_its_oxygens_on_Hf": 0.78}, "Zr": {"effective_coordination_number": 5.72, "oxygen_bond_angstrom": 2.107, "share_of_its_oxygens_on_Si": 0.38, "share_of_its_oxygens_on_Hf": 0.54}}, "Si_O_Si_bridges": 41, "oxygens_on_one_Si": 14, "O_O_bonds": 0}, "structure_from_the_learned_potentials": {"cell_angstrom": [10.5, 10.5, 29.0], "elements": "O O Si O O O O Si Si O O Si O O O Si O O Si Si Si O O Si O O O Si O O Si Si O O O O O Si Si O O O Si Si O O Si O O Si O O O O O O O O O Si O Si Si O O O O Si Si O O Si Hf O O O Hf Hf O O O Hf O Hf O Hf Hf O O Hf Hf O O O O Hf O O O O Hf Hf O Hf Hf O O O O O O O O O Hf Hf Hf Hf O O O O O Hf O O Hf O O O O Hf O O O Hf Hf O O O Hf O O O O O O Ga O Zr O Zr O O Ga O O O O O Zr Zr Zr O O Zr O", "tags": "10001011101011000110110111110011001110110101000100010101111001010000100011221212111121222222212221121212211211221112122212211111111212221122122111111111111111111111111", "positions_angstrom": [[2.002, 2.36, 12.13], [0.514, 7.755, 8.182], [7.578, 5.099, 6.221], [5.448, 2.96, 7.575], [10.132, 1.292, 12.119], [6.96, 9.418, 6.003], [9.208, 5.442, 12.333], [4.308, 0.174, 16.572], [2.627, 0.557, 9.646], [1.35, 4.02, 5.636], [9.066, 1.97, 15.219], [0.034, 3.964, 6.621], [1.249, 1.417, 9.885], [3.262, 0.002, 17.856], [3.249, 5.728, 5.866], [6.077, 6.374, 8.474], [7.47, 6.648, 5.647], [3.654, 3.983, 13.954], [0.644, 2.182, 11.22], [3.808, 7.034, 6.631], [6.481, 3.317, 10.581], [7.789, 4.295, 10.439], [5.039, 7.69, 5.802], [7.702, 9.159, 11.842], [0.29, 6.915, 13.907], [8.01, 9.882, 10.428], [7.214, 1.896, 10.243], [5.597, 6.958, 11.487], [6.71, 7.757, 7.907], [0.316, 5.029, 7.812], [7.864, 0.637, 9.442], [2.982, 1.081, 12.496], [4.504, 6.445, 8.005], [2.979, 3.756, 7.708], [7.948, 5.027, 16.103], [3.224, 0.228, 11.118], [10.365, 3.555, 10.815], [4.164, 3.02, 8.532], [9.285, 4.788, 10.83], [1.761, 8.102, 11.995], [4.05, 3.232, 5.384], [9.805, 5.981, 9.857], [5.555, 2.891, 5.968], [9.34, 6.869, 13.075], [9.461, 0.794, 8.815], [3.743, 1.508, 8.94], [9.966, 0.881, 7.285], [5.984, 3.395, 12.115], [0.534, 10.145, 6.972], [2.902, 4.169, 6.116], [2.411, 9.718, 8.712], [6.18, 6.36, 10.076], [6.595, 4.036, 5.456], [4.012, 7.073, 11.244], [0.008, 2.388, 7.008], [8.916, 8.066, 12.083], [6.272, 8.422, 11.729], [1.905, 6.36, 9.752], [4.378, 1.661, 13.077], [0.559, 6.25, 8.823], [9.084, 4.483, 6.055], [4.99, 3.144, 13.353], [1.488, 8.949, 7.626], [5.033, 3.64, 9.817], [8.576, 0.774, 6.475], [6.12, 1.372, 5.793], [6.996, 5.216, 7.756], [7.029, 0.372, 6.729], [2.416, 6.786, 11.268], [2.605, 8.134, 6.74], [6.599, 0.377, 8.354], [6.583, 7.89, 6.283], [4.291, 3.49, 19.515], [5.869, 7.564, 15.367], [6.454, 5.338, 23.608], [1.535, 0.09, 21.802], [6.976, 1.718, 18.32], [2.646, 8.837, 22.084], [8.194, 5.393, 19.661], [9.311, 3.588, 21.604], [2.934, 3.286, 18.011], [9.597, 3.738, 15.993], [5.648, 3.28, 17.803], [9.516, 3.601, 19.498], [4.011, 1.84, 23.572], [1.742, 8.944, 18.173], [0.059, 0.086, 23.189], [4.065, 0.091, 21.608], [9.26, 1.84, 23.564], [2.648, 1.84, 22.093], [7.896, 5.337, 22.08], [9.258, 5.342, 23.56], [6.455, 8.833, 23.609], [5.496, 1.695, 19.712], [1.202, 1.838, 23.616], [5.31, 0.084, 23.193], [4.062, 3.587, 21.609], [1.022, 7.07, 18.446], [5.747, 0.031, 17.508], [6.781, 3.585, 21.801], [4.495, 7.023, 19.409], [5.309, 7.085, 23.187], [0.356, 3.377, 17.702], [5.309, 3.586, 23.194], [7.897, 1.837, 22.086], [8.82, 7.734, 17.664], [3.529, 7.508, 17.683], [1.532, 3.588, 21.803], [0.026, 5.697, 16.553], [2.881, 7.144, 14.574], [9.309, 7.086, 21.597], [6.782, 0.086, 21.799], [0.775, 0.324, 18.104], [8.266, 0.123, 18.035], [9.342, 0.617, 13.779], [0.057, 3.588, 23.192], [7.11, 8.842, 18.297], [2.646, 5.339, 22.086], [1.201, 5.34, 23.61], [9.313, 0.091, 21.602], [2.982, 5.355, 19.733], [4.06, 7.085, 21.602], [6.454, 1.834, 23.613], [4.32, 0.014, 19.597], [2.925, 1.737, 19.979], [5.53, 8.908, 19.651], [9.709, 0.179, 19.512], [8.138, 1.832, 19.979], [3.94, 9.494, 15.585], [4.206, 1.652, 16.015], [8.219, 3.313, 17.907], [0.057, 7.087, 23.184], [6.26, 7.042, 18.199], [1.528, 7.088, 21.792], [4.012, 8.836, 23.559], [7.896, 8.836, 22.078], [6.821, 5.068, 17.915], [7.746, 10.262, 13.03], [6.78, 7.087, 21.791], [1.203, 8.834, 23.609], [9.753, 7.071, 19.494], [9.261, 8.838, 23.554], [4.01, 5.34, 23.564], [5.992, 6.067, 12.781], [0.186, 1.974, 19.882], [0.21, 5.176, 19.643], [2.074, 5.503, 12.188], [1.587, 1.946, 18.574], [10.229, 9.469, 14.363], [6.55, 5.874, 14.715], [5.897, 3.544, 14.655], [1.91, 5.226, 14.125], [2.96, 8.867, 19.935], [1.116, 8.506, 16.24], [4.124, 7.655, 15.877], [5.452, 5.154, 19.548], [0.366, 4.033, 14.527], [2.605, 4.954, 16.163], [8.189, 8.776, 19.962], [2.254, 0.105, 13.546], [1.671, 8.743, 13.913], [1.618, 5.166, 17.97], [4.23, 3.688, 16.077], [0.204, 8.937, 19.662], [5.335, 5.347, 16.442], [9.936, 7.458, 15.936], [8.402, 6.965, 14.421]]}, "structure_after_r2SCAN": {"cell_angstrom": [10.5, 10.5, 29.0], "elements": "O O Si O O O O Si Si O O Si O O O Si O O Si Si Si O O Si O O O Si O O Si Si O O O O O Si Si O O O Si Si O O Si O O Si O O O O O O O O O Si O Si Si O O O O Si Si O O Si Hf O O O Hf Hf O O O Hf O Hf O Hf Hf O O Hf Hf O O O O Hf O O O O Hf Hf O Hf Hf O O O O O O O O O Hf Hf Hf Hf O O O O O Hf O O Hf O O O O Hf O O O Hf Hf O O O Hf O O O O O O Ga O Zr O Zr O O Ga O O O O O Zr Zr Zr O O Zr O", "tags": "10001011101011000110110111110011001110110101000100010101111001010000100011221212111121222222212221121212211211221112122212211111111212221122122111111111111111111111111", "positions_angstrom": [[1.938, 2.268, 12.084], [0.514, 7.755, 8.182], [7.578, 5.099, 6.221], [5.448, 2.96, 7.575], [10.102, 1.135, 11.925], [6.96, 9.418, 6.003], [9.088, 5.297, 12.281], [4.049, -0.172, 16.187], [2.608, 0.559, 9.592], [1.35, 4.02, 5.636], [9.017, 1.582, 15.069], [0.034, 3.964, 6.621], [1.254, 1.453, 9.767], [3.065, -0.443, 17.513], [3.249, 5.728, 5.866], [6.077, 6.374, 8.474], [7.47, 6.648, 5.647], [3.663, 3.785, 13.737], [0.606, 2.111, 11.122], [3.808, 7.034, 6.631], [6.504, 3.25, 10.535], [7.79, 4.228, 10.297], [5.039, 7.69, 5.802], [7.7, 9.036, 11.744], [0.277, 6.654, 13.778], [8.01, 9.779, 10.35], [7.226, 1.814, 10.275], [5.584, 6.89, 11.459], [6.71, 7.757, 7.907], [0.316, 5.029, 7.812], [7.875, 0.589, 9.43], [2.894, 0.964, 12.418], [4.504, 6.445, 8.005], [2.979, 3.756, 7.708], [7.772, 4.713, 15.856], [3.1, 0.107, 11.056], [10.339, 3.492, 10.757], [4.164, 3.02, 8.532], [9.262, 4.714, 10.758], [1.772, 7.958, 11.946], [4.05, 3.232, 5.384], [9.833, 5.958, 9.882], [5.555, 2.891, 5.968], [9.312, 6.732, 12.982], [9.461, 0.794, 8.815], [3.743, 1.508, 8.94], [9.966, 0.881, 7.285], [6.065, 3.351, 12.093], [0.534, 10.145, 6.972], [2.902, 4.169, 6.116], [2.411, 9.718, 8.712], [6.206, 6.3, 10.075], [6.595, 4.036, 5.456], [4.012, 6.953, 11.212], [0.008, 2.388, 7.008], [8.881, 7.905, 11.969], [6.239, 8.356, 11.691], [1.95, 6.334, 9.657], [4.374, 1.477, 12.835], [0.559, 6.25, 8.823], [9.084, 4.483, 6.055], [5.01, 2.912, 13.218], [1.488, 8.949, 7.626], [5.037, 3.6, 9.83], [8.576, 0.774, 6.475], [6.12, 1.372, 5.793], [6.996, 5.216, 7.756], [7.029, 0.372, 6.729], [2.423, 6.674, 11.19], [2.605, 8.134, 6.74], [6.599, 0.377, 8.354], [6.583, 7.89, 6.283], [4.038, 3.04, 19.189], [5.982, 7.584, 15.746], [6.206, 4.889, 23.264], [1.287, -0.359, 21.458], [6.767, 1.296, 17.929], [2.398, 8.388, 21.74], [7.922, 4.88, 19.409], [9.063, 3.139, 21.259], [2.667, 2.88, 17.731], [9.466, 3.407, 15.661], [5.411, 2.918, 17.468], [9.298, 3.173, 19.168], [3.763, 1.391, 23.228], [1.563, 8.551, 17.964], [-0.189, -0.362, 22.845], [3.817, -0.358, 21.264], [9.012, 1.39, 23.219], [2.4, 1.391, 21.749], [7.648, 4.888, 21.736], [9.01, 4.894, 23.215], [6.207, 8.384, 23.264], [5.26, 1.288, 19.329], [0.954, 1.389, 23.272], [5.062, -0.365, 22.849], [3.814, 3.138, 21.265], [0.648, 6.739, 17.934], [5.516, -0.263, 17.02], [6.533, 3.136, 21.457], [4.349, 6.602, 19.164], [5.061, 6.636, 22.842], [0.151, 2.962, 17.388], [5.061, 3.137, 22.85], [7.649, 1.388, 21.742], [8.608, 7.348, 17.289], [3.35, 7.08, 17.482], [1.284, 3.139, 21.458], [-0.115, 5.247, 16.215], [2.934, 6.76, 14.365], [9.061, 6.638, 21.253], [6.534, -0.363, 21.454], [0.531, -0.136, 17.809], [8.002, -0.325, 17.664], [9.454, 0.35, 13.604], [-0.191, 3.139, 22.847], [6.802, 8.386, 17.655], [2.398, 4.89, 21.742], [0.953, 4.891, 23.266], [9.065, -0.358, 21.257], [2.713, 4.951, 19.441], [3.812, 6.636, 21.258], [6.206, 1.385, 23.268], [4.116, -0.385, 19.258], [2.662, 1.283, 19.642], [5.325, 8.561, 19.138], [9.409, -0.308, 19.172], [7.881, 1.369, 19.624], [3.745, 9.088, 15.212], [3.793, 1.311, 15.686], [7.998, 2.904, 17.581], [-0.191, 6.638, 22.839], [6.183, 6.546, 18.181], [1.28, 6.639, 21.447], [3.764, 8.386, 23.214], [7.648, 8.387, 21.734], [6.623, 4.634, 17.689], [7.782, 10.086, 12.971], [6.532, 6.638, 21.447], [0.955, 8.385, 23.264], [9.441, 6.742, 19.149], [9.013, 8.389, 23.21], [3.762, 4.891, 23.22], [5.946, 6.052, 12.817], [-0.083, 1.518, 19.554], [-0.07, 4.813, 19.259], [2.037, 5.325, 11.991], [1.314, 1.514, 18.248], [10.307, 9.194, 14.194], [6.545, 5.876, 14.703], [5.799, 3.052, 14.625], [1.825, 4.907, 13.878], [2.776, 8.445, 19.645], [1.216, 8.21, 15.98], [4.052, 7.243, 15.752], [5.184, 4.679, 19.263], [0.263, 3.666, 14.213], [2.452, 4.597, 15.921], [7.966, 8.355, 19.563], [2.162, 0.022, 13.493], [1.788, 8.579, 13.864], [1.398, 4.766, 17.686], [4.074, 3.333, 15.814], [0.006, 8.498, 19.427], [5.142, 5.188, 16.129], [10.034, 7.13, 15.798], [8.389, 6.861, 14.35]]}, "run_times": ["melt and quench of 2 cells with the learned potential PET-MAD, 64 runs (167 atoms): 3,161 to 8,061 s each on 4 vCPUs (AMD EPYC).", "r²SCAN relaxation, 128 runs (167 atoms): 102 to 1,540 s each on 16 vCPUs (AMD EPYC, Intel Xeon).", "HSE06 single point, 4 runs (167 atoms): 429 to 644 s each on 16 vCPUs (AMD EPYC)."]}